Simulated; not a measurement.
{"formula": "PbHgBr4", "space_group": "C2/m", "property": "electric field gradients and quadrupole couplings", "method": {"name": "r²SCAN+rVV10", "program": "dft", "known_error": "These runs use's own PAW data, which differ from the ground state's."}, "notes": ["The gradients are for atoms at rest. Vzz is the tensor's principal value of largest size. A coupling is the size of eQVzz/h, for the isotope's tabulated quadrupole moment Q (Stone, IAEA, INDC(NDS)-0833, 2021). A site's number counts its element's sites in the structure's order.", "Spin–orbit coupling is left out, which can move the gradients at and beside Pb and Hg. In our tests it moved some heavy elements' by next to nothing, and Bi's in Bi₂Se₃ by over half.", "We haven't compared a gradient at Pb and Hg with measurement, so the known error doesn't cover it."], "caution": "Some of these results are doubtful; see the notes after them.", "values": {"sites": {"Pb": {"Vzz_1e21_V_per_m2": 6.31, "asymmetry": 0.78}, "Hg": {"Vzz_1e21_V_per_m2": -5.71, "asymmetry": 0.84, "Vzz_axis": "towards a neighbouring Br", "isotope": "201Hg", "quadrupole_coupling_size_MHz": 53.5, "highest_NQR_line_MHz": 29.7}, "Br1": {"Vzz_1e21_V_per_m2": -7.65, "asymmetry": 0.97, "isotope": "79Br", "quadrupole_coupling_size_MHz": 57.1, "highest_NQR_line_MHz": 32.7}, "Br2": {"Vzz_1e21_V_per_m2": 11.1, "asymmetry": 0.2, "isotope": "79Br", "quadrupole_coupling_size_MHz": 83.1, "highest_NQR_line_MHz": 41.8}}}, "structure": {"cell": {"a": 14.442, "b": 4.208, "c": 7.342, "beta": 119.67}, "sites": [["Pb", "2a", 0, 0, 0], ["Hg", "2d", 0, 0.5, 0.5], ["Br", "4i", 0.1288, 0, 0.7763], ["Br", "4i", 0.3691, 0, 0.6801]], "relaxed_in": "r²SCAN+rVV10", "starting_structure": "a calculated one, made by putting other elements into a structure from the Materials Project or the Crystallography Open Database and relaxing it with the learned potential PET-OMat"}, "ground_state": {"method": "r²SCAN+rVV10", "program": "dft", "energy_above_hull_meV_per_atom": 46, "magnetic_order": "none"}, "notes_on_the_results": {"notes": ["Where the asymmetry is near 1, Vzz's sign and axis say little.", "The remaining notes are on the crystal's structure and ground state.", "Spin–orbit coupling narrows the gap in r²SCAN+rVV10 little, if at all. In our tests on such compounds of Pb, Bi or Po, that gap was typically 20 to 30% narrower than HSE06's, which may itself be too wide."]}, "run_times": {"this_property": ["r²SCAN+rVV10 single point with electric field gradients (6 atoms, 200 k-points): 30 s on 4 vCPUs (Intel Xeon)."]}}